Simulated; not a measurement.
{"formula": "ZrFeNi", "space_group": "Imma", "property": "altermagnetism and spin splitting", "method": {"name": "r²SCAN", "program": "dft", "known_error": "Its classing of a given order agreed with a second analysis for all 137 antiferromagnets in our tests, so it is as sure as the calculated order and structure."}, "notes": ["The remaining notes are on the crystal's structure and ground state.", "r²SCAN puts the magnetic metals Cr, Fe and Co too low in energy beside many of their compounds, so one that has been made can seem unstable, most of all where that element is among its competing phases.", "r²SCAN can give a metal moments that are too large, or that the real one lacks, and can choose the wrong order."], "caution": "The crystal's structure or ground state is in some doubt; see the notes after the results.", "structure": {"cell": {"a": 4.886, "b": 5.003, "c": 7.05}, "sites": [["Zr", "4e", 0, 0.25, 0.622], ["Fe", "4c", 0.25, 0.25, 0.25], ["Ni", "4a", 0, 0, 0]], "relaxed_in": "r²SCAN", "starting_structure": "a calculated one from the Alexandria database"}, "values": {"is_altermagnet": false, "largest_spin_moment_within_a_sphere_μB": 2.57, "best_other_order_less_best_altermagnet_meV_per_magnetic_atom": -310}, "ground_state": {"method": "r²SCAN", "program": "dft", "energy_above_hull_meV_per_atom": 79, "magnetic_order": "antiferromagnetic"}, "notes_on_the_results": {"notes": ["In the calculated order, spins are parallel out to 2.44 Å, and opposed in half of the Fe–Fe pairs at 4.32 Å and in none at 4.89 Å. The real crystal's pattern can be another.", "It isn't an altermagnet, since a translation takes one spin's atoms to the other's, which makes the two spins' bands the same at every k-point. Of the orders that were searched, the best altermagnet lies 310 meV per Fe higher. That compares the best order of each sort on the structure and k-points of the search's rougher runs, and so leaves out what each gains by relaxing.", "The remaining notes are on the crystal's structure and ground state.", "In its magnetic order, a distortion strains the crystal by up to 0.3%, which is averaged out in the structure that is given."]}}